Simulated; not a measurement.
{"formula": "CoNiPdPt", "space_group": "I-4m2", "property": "Bader charges", "method": {"name": "r²SCAN, with Bader's analysis of the density", "program": "our DFT code", "known_error": "In our tests on over 100 crystals, our DFT code's and VASP's mean charges of an element differed by 0.01 e in the median, and by about 0.3 e at most, in perchlorates, where our DFT code's match a calculation with all the electrons."}, "notes": ["A Bader charge is not an oxidation state: in a salt it's usually smaller, and in an alloy it also counts how the atoms share the space.", "Our own script averages the atoms' charges, and gives any maximum of the density on a bond between two like atoms of a non-metal or metalloid to those atoms.", "Electrons between the atoms, as in an electride, count as an atom's unless the density has a maximum there.", "The values leave out spin–orbit coupling.", "The remaining notes are on the crystal's structure and ground state.", "r²SCAN puts the magnetic metals Cr, Fe and Co too low in energy beside many of their compounds, so one that has been made can seem unstable, most of all where that element is among its competing phases.", "r²SCAN can give a metal moments that are too large, or that the real one lacks, and can choose the wrong order."], "values": {"mean_charges_e": {"Co": 0.59, "Ni": 0.29, "Pd": -0.24, "Pt": -0.65}, "mean_basin_volumes_Å3": {"Co": 10.1, "Ni": 10.6, "Pd": 14.7, "Pt": 17.5}}, "structure": {"cell": {"a": 3.893, "c": 6.981}, "sites": [["Co", "2a", 0, 0, 0], ["Ni", "2b", 0, 0, 0.5], ["Pd", "2c", 0, 0.5, 0.25], ["Pt", "2d", 0, 0.5, 0.75]], "relaxed_in": "r²SCAN", "starting_structure": "a calculated one from the Alexandria database"}, "ground_state": {"method": "r²SCAN", "program": "our DFT code", "energy_above_hull_meV_per_atom": 25, "magnetic_order": "ferromagnetic"}, "run_times": {"this_property": ["Our DFT code, r²SCAN single point with Bader charges, with its SCF unconverged (4 atoms, 3,888 k-points, spin-polarised): 8.6 min on 4 vCPUs (AMD EPYC).", "Our DFT code, r²SCAN single point with Bader charges (4 atoms, 3,888 k-points, spin-polarised): 97 s on 16 vCPUs (AMD EPYC).", "Together these used 60 vCPU-minutes."]}}